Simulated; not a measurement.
{"material": "amorphous SiO₂/largely crystalline HfO₂ with an oxide layer of 75% Sn and 25% Mo", "family": "dipole layers between amorphous silica and largely crystalline hafnia", "design": {"dopant": "Sn", "codopant": "Mo", "share": 25}, "added_cations_1e14_per_cm2": {"Mo": 1.81, "Sn": 5.44}, "method": "Learned potentials made this structure. NEP89 quenched the two films, and PET-MAD relaxed them, and then, with every mass set to 25 u, melted the middle of the stack at 5000 K, held it at 3200 K for 4.5 ps, cooled it to 1400 K in 9 ps and then to 100 K, and relaxed it. r²SCAN at 500 eV (PAW, Γ point, dipole correction) then relaxed it for up to 12 steps, towards 0.12 eV/Å. Atoms tagged 0 stayed where the potentials put them, and those tagged 2 moved as one body. The undoped stacks' and crystalline oxides' values were calculated beforehand in the DFT code, with the same PAW files. A threshold shift is the vacuum step of a blank, which is the same stack with a layer of HfO₂, less this stack's.", "check_against_measurements": "This method missed its check: for six elements, differences between mean shifts were 0.32 V off, where 0.25 was allowed and predicting no change gives 0.44. That supports a large change's direction, and not its size. The other quantities are unchecked. No measured shift was compared for Mo. No measured shift was compared for Sn.", "limits": "There is no silicon channel, gate metal or fixed charge, and the layer was put at the interface by hand. The potentials have no explicit long-range electrostatics. PET-MAD's energies favour large dipoles more than r²SCAN's do, so it probably exaggerates differences between layers. The slab's free faces can set its gap. The melt's height is fixed by an assumed volume for each oxide, which the added thickness mostly repeats.", "note": "This is one small glass. Its step scatters from glass to glass by 0.6 to 1.2 V, depending on the layer, so only the mean of many is a prediction. A state's shares are as the DFT code divides it among the atoms, and another division would give other shares.", "zero_of_the_shifts": "The blank only adds HfO₂ to HfO₂, which should shift nothing, yet its vacuum step lies 0.26 ± 0.05 V from that of the stack with no layer, for an unknown cause. So the zero of these shifts is unsure by about that much, and those from the blank were mostly more negative than the measured ones. This layer's mean shift is negative from the blank and positive from the stack with no layer, so the calculation doesn't show which way it moves a threshold.", "threshold_shift_of_all_cells_V": {"mean": -0.128, "standard_error": 0.074, "cells": 120, "mean_from_the_stack_with_no_layer": 0.146}, "r2SCAN": {"vacuum_step_hafnia_less_silica_eV": -1.587, "slab_gap_eV": 2.413, "highest_filled_state_shares": {"O": 0.95, "Si": 0.0, "Hf": 0.04, "Mo": 0.0, "Sn": 0.01}, "lowest_empty_state_shares": {"O": 0.43, "Si": 0.01, "Hf": 0.0, "Mo": 0.51, "Sn": 0.04}, "threshold_shift_V": 0.636, "largest_force_left_eV_per_angstrom": 0.101, "dopants": {"Mo": {"effective_coordination_number": 4.08, "oxygen_bond_angstrom": 1.805, "share_of_its_oxygens_on_Si": 0.38, "share_of_its_oxygens_on_Hf": 0.12}, "Sn": {"effective_coordination_number": 4.63, "oxygen_bond_angstrom": 2.003, "share_of_its_oxygens_on_Si": 0.67, "share_of_its_oxygens_on_Hf": 0.17}}, "Si_O_Si_bridges": 36, "oxygens_on_one_Si": 24, "O_O_bonds": 0}, "structure_from_the_learned_potentials": {"cell_angstrom": [10.5, 10.5, 30.0], "elements": "O O O O Si O O Si O O O Si O O Si O O Si O O O O O O O O O O Si O Si O Si O O Si O Si O O O O Si O Si O O Si O O Si Si Si O O Si O O O O O Si Si O Si Si O Si Si Si O O O O O O O O O O Hf Hf Hf Hf Hf O Hf O O Hf Hf O O O O O O O O Hf O O O Hf Hf O Hf O O Hf Hf O Hf O O Hf O O O O O O Hf O O Hf Hf Hf O O Hf Hf Hf O Hf O O O O O O O O O O O O O O Mo O O O O Sn O Sn Sn O O O O Sn Sn Sn O O O O Mo", "tags": "01000010101100001000110010110110011101110110101010101000111111100011011021212121222121112212122222112212122111122221211112211211211122221111122111111111111111111111111111", "positions_angstrom": [[1.927, 1.31, 7.853], [9.575, 7.273, 13.963], [3.949, 4.829, 6.081], [0.362, 1.265, 5.732], [1.901, 1.433, 6.22], [4.692, 8.739, 5.597], [0.276, 1.501, 15.117], [2.369, 4.428, 6.211], [4.686, 9.437, 15.182], [0.579, 6.617, 7.655], [3.912, 6.824, 15.748], [0.403, 2.686, 14.046], [9.398, 4.539, 7.432], [5.057, 4.369, 8.282], [8.849, 8.543, 6.277], [2.846, 0.21, 5.705], [8.653, 5.626, 12.346], [0.757, 1.27, 8.969], [10.086, 7.746, 5.556], [2.122, 8.178, 6.076], [2.768, 8.993, 16.989], [2.477, 3.918, 11.708], [7.41, 8.107, 5.644], [7.438, 3.297, 8.658], [5.502, 2.585, 10.298], [5.612, 6.641, 6.891], [4.976, 7.782, 9.568], [0.928, 2.072, 12.61], [5.364, 5.053, 6.851], [3.417, 6.1, 10.845], [7.116, 0.079, 12.93], [6.166, 9.104, 7.715], [8.04, 3.655, 7.181], [3.322, 1.478, 11.296], [0.014, 5.039, 9.74], [8.755, 8.332, 9.464], [9.86, 1.13, 8.164], [8.017, 6.755, 17.442], [8.48, 0.843, 12.425], [1.144, 2.51, 9.977], [2.357, 2.89, 5.658], [8.011, 7.121, 10.316], [4.956, 6.531, 10.609], [6.804, 4.389, 6.37], [1.982, 2.438, 11.377], [1.598, 4.3, 7.667], [10.476, 9.183, 15.722], [5.981, 8.136, 6.408], [3.263, 5.563, 13.572], [1.528, 5.65, 5.457], [4.895, 1.186, 10.888], [9.491, 1.085, 6.577], [6.053, 3.84, 9.443], [8.904, 10.156, 6.126], [3.611, 9.394, 7.903], [0.962, 7.053, 6.138], [7.557, 9.007, 12.682], [10.222, 8.157, 10.309], [8.319, 9.8, 9.952], [0.698, 0.103, 10.11], [5.973, 5.22, 10.368], [5.746, 0.076, 15.724], [4.112, 2.664, 16.646], [8.875, 8.168, 7.851], [4.966, 9.235, 8.794], [0.256, 5.11, 8.17], [9.607, 3.676, 13.98], [2.589, 5.47, 12.092], [3.306, 9.262, 6.304], [3.486, 8.475, 15.667], [5.01, 0.014, 9.763], [8.444, 2.309, 6.357], [2.652, 6.561, 24.481], [4.354, 3.051, 18.268], [2.648, 1.312, 24.484], [6.422, 4.343, 17.004], [6.15, 9.001, 24.54], [9.726, 2.691, 20.545], [4.397, 1.351, 22.53], [4.361, 0.271, 18.876], [9.65, 5.19, 23.01], [4.4, 2.604, 24.114], [0.901, 7.853, 24.112], [9.717, 4.089, 19.013], [7.899, 7.854, 24.111], [8.438, 8.053, 18.358], [0.919, 6.919, 20.434], [9.829, 0.189, 20.88], [7.899, 1.354, 22.529], [0.9, 2.603, 24.112], [0.963, 1.597, 20.405], [2.65, 9.002, 24.543], [0.596, 0.513, 18.523], [0.901, 4.075, 22.724], [0.896, 1.352, 22.528], [2.65, 3.753, 24.541], [9.648, 6.558, 24.482], [7.897, 6.603, 22.527], [7.972, 0.162, 19.084], [2.786, 9.305, 18.975], [6.148, 6.56, 24.482], [9.65, 3.749, 24.535], [2.534, 0.183, 20.748], [2.652, 10.44, 23.015], [6.086, 9.617, 18.981], [6.15, 1.311, 24.484], [6.15, 5.19, 23.011], [0.854, 5.513, 19.021], [9.586, 5.446, 20.876], [8.002, 6.82, 20.478], [4.358, 1.547, 20.415], [7.899, 9.327, 22.724], [6.15, 10.44, 23.014], [9.65, 8.998, 24.535], [6.15, 3.752, 24.538], [7.852, 1.663, 20.41], [4.398, 6.601, 22.525], [2.746, 7.936, 20.554], [9.614, 8.045, 20.704], [7.874, 3.132, 19.023], [6.254, 5.474, 20.813], [4.4, 4.074, 22.724], [4.399, 7.852, 24.112], [6.388, 10.004, 17.064], [2.637, 5.474, 20.889], [7.9, 2.604, 24.112], [9.705, 9.491, 19.227], [6.144, 4.222, 18.973], [4.4, 9.325, 22.725], [0.903, 8.417, 18.967], [2.636, 4.38, 19.177], [4.55, 6.904, 20.387], [9.651, 10.44, 23.012], [0.904, 9.326, 22.725], [2.65, 5.189, 23.011], [7.899, 4.076, 22.723], [6.392, 8.032, 20.375], [5.96, 2.732, 20.44], [6.094, 0.23, 20.852], [7.966, 5.658, 18.731], [2.322, 4.9, 17.036], [9.65, 1.308, 24.484], [0.899, 6.601, 22.527], [1.099, 2.99, 18.852], [2.372, 8.526, 14.438], [1.151, 6.463, 15.177], [5.4, 7.105, 12.057], [5.797, 0.647, 12.13], [9.056, 6.074, 16.412], [2.397, 5.224, 15.304], [4.412, 5.489, 18.975], [9.82, 3.345, 17.151], [2.628, 2.039, 16.619], [1.558, 3.761, 14.62], [9.716, 10.22, 11.344], [6.956, 5.892, 14.249], [0.702, 1.957, 17.019], [7.272, 7.093, 12.418], [6.573, 7.097, 16.835], [4.208, 4.05, 15.632], [2.778, 2.794, 20.567], [1.147, 6.222, 12.237], [5.609, 5.658, 15.823], [10.056, 6.322, 11.093], [8.946, 5.428, 14.531], [5.101, 1.546, 16.037], [4.511, 8.257, 18.844], [0.226, 9.452, 12.919], [6.81, 0.287, 14.505], [0.513, 8.393, 14.348]]}, "structure_after_r2SCAN": {"cell_angstrom": [10.5, 10.5, 30.0], "elements": "O O O O Si O O Si O O O Si O O Si O O Si O O O O O O O O O O Si O Si O Si O O Si O Si O O O O Si O Si O O Si O O Si Si Si O O Si O O O O O Si Si O Si Si O Si Si Si O O O O O O O O O O Hf Hf Hf Hf Hf O Hf O O Hf Hf O O O O O O O O Hf O O O Hf Hf O Hf O O Hf Hf O Hf O O Hf O O O O O O Hf O O Hf Hf Hf O O Hf Hf Hf O Hf O O O O O O O O O O O O O O Mo O O O O Sn O Sn Sn O O O O Sn Sn Sn O O O O Mo", "tags": "01000010101100001000110010110110011101110110101010101000111111100011011021212121222121112212122222112212122111122221211112211211211122221111122111111111111111111111111111", "positions_angstrom": [[1.927, 1.31, 7.853], [10.109, 7.256, 13.542], [3.949, 4.829, 6.081], [0.362, 1.265, 5.732], [1.901, 1.433, 6.22], [4.692, 8.739, 5.597], [0.524, 1.66, 15.05], [2.369, 4.428, 6.211], [5.132, 9.595, 14.934], [0.579, 6.617, 7.655], [4.319, 7.001, 15.477], [0.627, 2.828, 13.954], [9.398, 4.539, 7.432], [5.057, 4.369, 8.282], [8.849, 8.543, 6.277], [2.846, 0.21, 5.705], [8.739, 5.711, 12.162], [0.757, 1.27, 8.969], [10.086, 7.746, 5.556], [2.122, 8.178, 6.076], [3.266, 9.187, 16.755], [2.757, 3.824, 11.583], [7.41, 8.107, 5.644], [7.438, 3.297, 8.658], [5.514, 2.607, 10.288], [5.612, 6.641, 6.891], [4.968, 7.796, 9.524], [1.102, 2.132, 12.564], [5.364, 5.053, 6.851], [3.592, 6.026, 10.67], [7.362, 0.204, 12.751], [6.166, 9.104, 7.715], [8.04, 3.655, 7.181], [3.402, 1.369, 11.252], [0.036, 5.067, 9.746], [8.662, 8.374, 9.431], [9.86, 1.13, 8.164], [8.469, 7.002, 17.209], [8.681, 0.977, 12.185], [1.174, 2.49, 9.981], [2.357, 2.89, 5.658], [7.72, 7.309, 10.182], [5.107, 6.549, 10.533], [6.804, 4.389, 6.37], [2.12, 2.392, 11.307], [1.598, 4.3, 7.667], [10.816, 9.159, 15.552], [5.981, 8.136, 6.408], [3.65, 5.511, 13.375], [1.528, 5.65, 5.457], [4.984, 1.177, 10.852], [9.491, 1.085, 6.577], [6.079, 3.846, 9.429], [8.904, 10.156, 6.126], [3.611, 9.394, 7.903], [0.962, 7.053, 6.138], [7.839, 9.114, 12.543], [10.101, 8.117, 10.367], [8.415, 9.897, 9.85], [0.801, 0.042, 10.027], [6.106, 5.228, 10.33], [6.182, 0.227, 15.52], [4.581, 2.826, 16.421], [8.875, 8.168, 7.851], [4.966, 9.235, 8.794], [0.256, 5.11, 8.17], [9.861, 3.839, 13.808], [2.888, 5.365, 11.946], [3.306, 9.262, 6.304], [3.92, 8.644, 15.414], [5.092, 0.014, 9.736], [8.444, 2.309, 6.357], [3.267, 6.771, 24.203], [4.882, 3.227, 18.018], [3.263, 1.522, 24.206], [6.986, 4.512, 16.707], [6.765, 9.211, 24.261], [10.314, 2.911, 20.311], [5.012, 1.561, 22.251], [4.967, 0.457, 18.617], [10.266, 5.4, 22.731], [5.015, 2.814, 23.835], [1.516, 8.063, 23.833], [10.302, 4.35, 18.814], [8.514, 8.064, 23.833], [8.909, 8.298, 18.12], [1.512, 7.172, 20.173], [10.412, 0.395, 20.602], [8.514, 1.564, 22.25], [1.516, 2.813, 23.834], [1.541, 1.808, 20.151], [3.266, 9.212, 24.265], [1.094, 0.77, 18.262], [1.517, 4.285, 22.445], [1.511, 1.563, 22.249], [3.266, 3.963, 24.263], [10.264, 6.768, 24.203], [8.512, 6.814, 22.248], [8.548, 0.389, 18.794], [3.394, 9.508, 18.733], [6.764, 6.77, 24.203], [10.266, 3.959, 24.256], [3.129, 0.397, 20.463], [3.268, 10.65, 22.736], [6.687, 9.79, 18.738], [6.765, 1.521, 24.206], [6.765, 5.4, 22.732], [1.468, 5.75, 18.798], [10.169, 5.667, 20.596], [8.582, 7.041, 20.214], [4.946, 1.748, 20.14], [8.515, 9.537, 22.445], [6.765, 10.65, 22.735], [10.266, 9.208, 24.256], [6.766, 3.962, 24.26], [8.447, 1.87, 20.135], [5.013, 6.811, 22.246], [3.343, 8.151, 20.302], [10.185, 8.264, 20.419], [8.488, 3.339, 18.745], [6.849, 5.662, 20.517], [5.015, 4.285, 22.446], [5.015, 8.062, 23.833], [6.889, 10.134, 16.81], [3.297, 5.695, 20.615], [8.516, 2.814, 23.834], [10.269, 9.714, 18.944], [6.749, 4.408, 18.696], [5.015, 9.535, 22.446], [1.486, 8.669, 18.73], [3.232, 4.58, 18.93], [5.129, 7.078, 20.108], [10.267, 10.65, 22.733], [1.519, 9.536, 22.447], [3.266, 5.4, 22.733], [8.515, 4.286, 22.444], [6.96, 8.228, 20.155], [6.554, 2.931, 20.136], [6.705, 0.443, 20.578], [8.55, 5.872, 18.458], [2.808, 5.042, 16.822], [10.266, 1.518, 24.206], [1.514, 6.811, 22.249], [1.66, 3.221, 18.63], [2.767, 8.717, 14.218], [1.616, 6.623, 14.982], [5.488, 7.147, 11.994], [5.957, 0.677, 12.059], [9.464, 6.45, 16.08], [2.786, 5.32, 15.087], [5.008, 5.684, 18.649], [10.446, 3.767, 16.896], [3.099, 2.204, 16.376], [1.83, 3.883, 14.485], [9.824, 10.176, 11.25], [7.236, 6.164, 14.123], [1.191, 2.242, 16.82], [7.382, 7.218, 12.222], [6.956, 7.264, 16.759], [4.661, 4.215, 15.434], [3.37, 2.998, 20.312], [1.471, 6.116, 12.164], [5.981, 5.853, 15.718], [10.337, 6.332, 11.179], [9.199, 5.601, 14.318], [5.558, 1.698, 15.83], [5.095, 8.444, 18.587], [0.514, 9.587, 12.789], [7.237, 0.472, 14.324], [0.922, 8.486, 14.146]]}, "run_times": ["melt and quench of 2 cells with the learned potential PET-MAD, 64 runs (170 atoms): 3,435 to 5,877 s each on 4 vCPUs (AMD EPYC, Intel Xeon).", "r²SCAN relaxation, 128 runs (170 atoms): 149 to 1,060 s each on 16 vCPUs (AMD EPYC, Intel Xeon).", "HSE06 single point, 3 runs (170 atoms): 478 to 799 s each on 16 vCPUs (AMD EPYC, Intel Xeon)."]}